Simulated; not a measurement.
{"formula": "Ti4PdBi2", "space_group": "I4/mcm", "property": "orbital make-up of the electronic states", "method": {"name": "r²SCAN, with Löwdin's projections of the states", "program": "our DFT code", "known_error": "In our tests on 61 crystals, our DFT code and VASP agreed within 0.05 eV on a centre and 1 point on a share nine times in ten, but another choice of orbitals often changes a share by 10 to 60% of itself, and typically moves a centre by 0.1 eV, or by 0.3 for an early metal's d and 0.7 for a metal's p."}, "notes": ["Our DFT code projects the states on free atoms' orbitals, made orthogonal by Löwdin's method, and our own script averages over energy, so counts and shares are approximate.", "A shell's centre is the mean energy of the middle 80% of its filled states, over all its element's atoms, and its marks are the means around their 10% and 90% points. Its count includes its share of the bonds, so a formally empty shell has one too.", "Energies are from the Fermi level, and states are counted down to −12 eV, or −17 for Ti 3d, Bi 6s and Bi 6p. A shell may have gaps between its marks, so its centre is a mean and needn't be a level. Weight in a distant band can pull a mark far out, and the centre too.", "Densities of states are of both spins, and are converged to about 5%, except beside narrow peaks and in dips. Those at the Fermi level are averaged over about 0.1 eV, so beside a steep edge they take in its tail.", "The rest of the states lies in shells that aren't named, such as most elements' outer s, or in no orbital, as between the atoms. Most metals' empty p shells aren't projected on, so their neighbours' counts and shares take in part of that weight.", "These states are calculated without spin–orbit coupling, which would split Bi 6p.", "The remaining notes are on the crystal's structure and ground state.", "r²SCAN can give a metal moments that are too large, or that the real one lacks, and can choose the wrong order."], "caution": "The crystal's structure or ground state is in some doubt; see the notes after the results.", "structure": {"cell": {"a": 10.645, "c": 5.065}, "sites": [["Ti", "16k", 0.0842, 0.2074, 0], ["Pd", "4a", 0, 0, 0.25], ["Bi", "8h", 0.1418, 0.6418, 0]], "relaxed_in": "r²SCAN", "starting_structure": "a calculated one, made by putting other elements into a structure from the Materials Project or the Crystallography Open Database and relaxing it with the learned potential PET-OMat"}, "values": {"filled_shells": {"Ti 3d": {"electrons_per_atom": 2.9, "centre_eV": -1.62, "lower_mark_eV": -4.3, "upper_mark_eV": -0.3}, "Pd 4d": {"electrons_per_atom": 9.1, "centre_eV": -4.28, "lower_mark_eV": -5.5, "upper_mark_eV": -2.6}, "Bi 6s": {"electrons_per_atom": 1.7, "centre_eV": -11.47, "lower_mark_eV": -12.1, "upper_mark_eV": -8.5}, "Bi 6p": {"electrons_per_atom": 3.8, "centre_eV": -3.12, "lower_mark_eV": -5.0, "upper_mark_eV": -1.2}}, "states_at_the_fermi_level_per_eV_per_atom": 0.65, "mean_states_per_eV_per_atom_in_ranges_from_the_fermi_level": {"−1.5 to 0 eV": 0.88, "−0.3 to 0 eV": 0.58, "0 to 0.3 eV": 0.84, "0 to 1.5 eV": 1.23}, "shares_at_the_fermi_level_percent": {"Ti 3d": 82, "Bi 6p": 7, "Pd 4d": 4, "the rest": 7}, "states_at_the_fermi_level_per_eV_per_atom_of_its_element": {"Ti 3d": 0.93, "Pd 4d": 0.19, "Bi 6s": 0.005, "Bi 6p": 0.15}}, "ground_state": {"method": "r²SCAN", "program": "our DFT code", "energy_above_hull_meV_per_atom": 21, "magnetic_order": "antiferromagnetic", "kind_of_order_is_decided_in_this_method": false}, "notes_on_the_results": {"notes": ["Within 1.5 eV of the Fermi level the density of states, per eV and atom and averaged over about 0.1 eV, is highest (1.61) at +1.30 eV. Within 1.5 eV of the Fermi level it is lowest (0.56) at −0.10 eV.", "The remaining notes are on the crystal's structure and ground state.", "The magnetic order is undecided, since the lowest states are too close to rank with confidence.", "In its magnetic order, a distortion strains the crystal by up to 0.6% and shifts atoms by up to 0.01 Å, which is averaged out in the structure that is given."]}, "run_times": {"this_property": ["Our DFT code, r²SCAN single point with density of states (28 atoms, 192 k-points, 980-point k-mesh for the density of states, spin-polarised): 3.9 min on 16 vCPUs (AMD EPYC)."]}}